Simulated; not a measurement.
{"property": "binding of a point defect to a dislocation", "host": "GaAs", "host_structure": "zinc-blende", "dislocation": "Frank partial of vacancy type", "burgers_vector": "1/3⟨111⟩, 3.27 Å long", "line": "⟨110⟩", "fault_plane": "{111}", "core": "As core", "form": "a bonding that the learned potential proposed, split or spread over 10 Å", "defect": "C in place of As", "series": ["Substitutes for As, and its vacancy, at the Frank partial of vacancy type (As core) in GaAs, by defect", "C in place of As at the dislocations of GaAs, by dislocation"], "definition": "The defect's energy in the perfect crystal less that at its best place found at the core, each over the same cell without it, so that a positive value means attraction. The defect is defined by the atoms added and removed, and may take any shape. The main value has the Fermi level 58% of the way up each method's own gap, which is about as near to the middle as the clean cores stay neutral in both r²SCAN and HSE06, and on each side the charge that HSE06 makes stable there, among those found. The cores' own bands keep their filling.", "cell": "A periodic cell of 616 atoms, 16.0 Å long along the line, has two straight dislocations of opposite sign, joined by a ribbon of intrinsic stacking fault. Each lies 18 Å from the nearest other, and the cell was strained to cancel its mean stress, except along the line. The two cores are chemically unlike, and can carry opposite charges, which shifts each one's electrostatic potential. One dislocation takes the defect.", "method": "Plane-wave PAW DFT in our DFT code, at 0 K, with no vibrations or spin–orbit coupling. Every run has a cutoff of 330 eV (the middle of its fade, and below the program's default for many elements), with our DFT code's larger frozen core for As, and Gaussian smearing of 0.01 eV. r²SCAN relaxed the structures, at its own lattice. The values in HSE06 and a dielectric-dependent r²SCAN hybrid (8.6% exact exchange, which is 1/ε∞ in r²SCAN) are single points on those. Each supercell's energy follows our DFT code's search for lower electronic states, magnetic ones included. The reference is a perfect supercell of 576 atoms with the same length along the line. Forces are under 0.02 eV/Å, at the k-point (¼, ¼, ¼). Charged cells have Kumagai and Oba's correction, with r²SCAN's static permittivity (a mean of 13.7), and the two cells are aligned by the potential at the atoms farthest from the cores. A charge counts only where our own test finds its carriers bound to the defect, and not spread through the cell or along a core. A carrier that only a hybrid's own relaxation would trap is missed.", "search": "At the core the learned potential PET-MAD made 69 relaxations, from unlike sites and from random leaps. At each charge of the main search another learned potential relaxed 49 starts. DFT relaxed 36 structures: the lowest of those and some sites picked for their strain or bonding, and at other charges its own lowest and some with a bond opened, and some in or beside the form in which the clean core traps a pair of carriers. The perfect crystal was searched likewise, with 3 in DFT.", "known_errors": "This kind of calculation missed its small check against measurements. In Si, r²SCAN binds neutral O 44% and neutral B 90% more strongly than measured, and neutral Au 53% more weakly, though measurements average over sites. A weaker check of sites, mostly against images of nitride alloys, passed with 9 of 10: in eight cases in GaN, AlN and diamond (four from one experiment) r²SCAN puts the solute on the observed side of the core, as its size alone would, and in GaN it picks the dislocation that gathers more Al, but not the one that gathers more Mg. Binding energies in other hosts, and the charge levels, are unchecked. In 15 repeats, a cell with 1.8 times the atoms changed r²SCAN's binding by 0.025 eV (3%) on average, and by up to 0.08 eV (20%) for a charged dopant in GaAs. In 5, a longer line changed it by 0.016 eV (1%) on average. In 29 random cases, two searches from different seeds, one twice as wide and neither with exchanges of atoms, gave main values within 0.05 eV in 25. For a vacancy and an interstitial in SiC they differed by 0.6 and 0.7 eV (19 and 66%). In 6 cases the energy at some charge differed by over 0.1 eV, so the other charges and the levels are less sure. On 67 bindings in 14 semiconductors, r²SCAN in VASP differed by 0.024 eV (2%) on average, and at most by 0.18 eV (43%), for Cu in InP. That leaves out five in which VASP ended in another spin state, and those in which it gave no value. In 58 tests of r²SCAN, PBEsol and RPBE on small cells, these settings gave forces within 0.5% of those at 600 eV with the default cores.", "doubts": ["A charged defect's binding here includes the electrostatic potential of a charged line, which depends on the distance to the other core, and in a real crystal on its screening.", "Some of these results are doubtful; see the notes after them."], "charge": {"at_the_core": 1, "in_the_perfect_crystal": -1}, "binding_energy_eV": {"r²SCAN": 0.69, "HSE06": 0.71, "dielectric-dependent r²SCAN hybrid": 0.66}, "agreement": "All find attraction. They span 0.05 eV, or 7% of their mean size.", "by_charge": {"+3": {"r²SCAN at the core": "leaves holes in a band", "r²SCAN in the perfect crystal": "not calculated"}, "+1": {"r²SCAN at the core": "4 Ga at 2.00–2.02 Å, 0.0 μB", "r²SCAN in the perfect crystal": "leaves holes in a band"}, "0": {"r²SCAN at the core": "4 Ga at 2.00–2.02 Å, 1.0 μB", "r²SCAN in the perfect crystal": "leaves holes in a band"}, "−1": {"r²SCAN at the core": "4 Ga at 2.00–2.02 Å, 0.0 μB", "r²SCAN in the perfect crystal": "4 Ga at 2.04 Å, 0.0 μB", "binding_eV": {"r²SCAN": 0.55, "HSE06": 0.55}}}, "charge_levels": {"about": "Transitions between the charges that count, in eV above the perfect crystal's valence edge, so with no shallow, hydrogen-like ones. HSE06 has only the charges that r²SCAN makes stable, or nearly so, in or near its gap, at the core or in the crystal. The core's are given only within the window in which the clean core stays neutral, as judged by the clean array's bands and by opening or forming a bond to trap two carriers, with like trials of one. Here it's narrowed by a deeper trap, which separate runs found by relaxing a guest's charged form without the guest.", "r²SCAN": {"crystal's_gap": 0.96, "in_the_perfect_crystal": "none found", "window": [0.5, 0.77], "at_the_core": {"+1/−1": 0.62}, "binding_eV_with_the_Fermi_level_at_the_window's_ends": [0.8, 0.55]}, "HSE06": {"crystal's_gap": 1.36, "in_the_perfect_crystal": "none found", "window": [0.74, 1.06], "at_the_core": {"+1/−1": 0.87}, "binding_eV_with_the_Fermi_level_at_the_window's_ends": [0.81, 0.55]}}, "by_place": {"about": "r²SCAN's binding at each unlike place that it relaxed, with the charge −1 there and in the perfect crystal.", "columns": ["x from the core's middle (Å)", "y", "the clean site's volume (% over the crystal's)", "nearest atoms", "binding (eV)"], "rows": [[2.6, 4.9, -5.8, "4 Ga at 2.00–2.02 Å", 0.55], [4.8, -1.4, -5.9, "4 Ga at 1.99–2.01 Å", 0.5], [3.7, 1.7, -6.0, "4 Ga at 2.00–2.02 Å", 0.48], [-9.4, -9.8, 0.1, "4 Ga at 2.04–2.05 Å", 0.03, "between the dislocations"], [2.6, 4.9, -3.4, "4 Ga at 2.02–2.03 Å", -0.01], [0.2, 2.1, -2.3, "3 Ga + 1 As at 2.02–2.11 Å", -0.45], [0.5, 1.2, 13.4, "3 Ga at 1.92–1.95 Å", -0.67], [-2.9, -0.2, 13.5, "4 Ga at 2.07–2.10 Å", -0.71], [1.5, -1.3, 12.4, "1 As + 2 Ga at 1.96–1.98 Å", -1.27]]}, "structures_in_r²SCAN": {"about": "Of the main states. Atoms are given in Å from the guest, with z along the line, and at the core y normal to {111}. The crystal's nearest neighbours are 2.45 Å apart. A Löwdin charge depends on its basis, and suits only a comparison of the two places.", "clean_core": {"period_ang": 8.02, "in_8.02_ang_of_line": {"rings_of_3_4_5_or_7_atoms": {"5": 7, "7": 7}, "atoms_without_their_four_usual_neighbours": {"As bonded to 1 As and 2 Ga": 1, "As bonded to 1 As and 3 Ga": 5, "As bonded to 3 Ga": 1}}, "shortest_and_longest_bonds_ang": {"Ga–As": [2.4, 2.64], "As–As": [2.52, 2.53]}, "least_and_greatest_bond_angle_deg": [88, 135]}, "at_the_core": {"ang_from_the_core's_middle": 5.6, "side": "the extra half-plane's (compressed)", "clean_site's_Voronoi_volume_percent_over_the_crystal's": -5.8, "clean_site's_neighbours": {"Ga": 4}, "electron's_potential_energy_at_the_clean_site_over_the_far_atoms'_eV": 0.18, "nearest_atoms": "4 Ga at 2.00–2.02 Å", "ang_off_its_site": 0.04, "host_atoms_that_moved_over_0.3_bonds": 4, "Lowdin_charge_e": -0.77, "moment_added_to_the_cell_muB": 0.0, "charge_correction_eV": 0.05, "atoms": ["C 0.00 0.00 0.00", "Ga -0.96 0.58 1.65", "Ga 0.00 -2.00 0.11", "Ga -0.98 0.49 -1.70", "Ga 1.87 0.77 0.01", "As -3.12 -0.81 1.59", "As 1.03 -3.05 -1.83", "As -1.13 2.97 -1.95", "As -2.38 -2.89 0.50", "As 3.28 0.15 -1.92", "As -1.13 3.03 2.00", "As 1.01 -3.04 2.10", "As 3.29 0.15 1.97", "As -0.04 0.02 3.90", "As 2.20 3.27 0.03", "As -0.11 -0.08 -3.94", "As -3.24 -0.79 -2.14", "Ga -2.32 3.71 0.01"]}, "in_the_perfect_crystal": {"nearest_atoms": "4 Ga at 2.04 Å", "ang_off_its_site": 0.0, "host_atoms_that_moved_over_0.3_bonds": 0, "Lowdin_charge_e": -0.75, "moment_added_to_the_cell_muB": 0.0, "charge_correction_eV": 0.04, "atoms": ["C 0.00 0.00 0.00", "Ga 1.92 0.68 0.00", "Ga 0.00 -2.04 0.00", "Ga -0.96 0.68 1.67", "Ga -0.96 0.68 -1.67", "As 1.12 -3.19 1.94", "As 1.12 -3.19 -1.95", "As -2.24 -3.19 0.00", "As 3.38 0.01 1.94", "As -3.37 0.01 1.96", "As -1.13 3.18 1.96", "As 3.38 0.01 -1.94", "As 2.26 3.18 0.00", "As -3.37 0.01 -1.96", "As -1.13 3.18 -1.96", "As -0.01 0.01 3.91", "As -0.01 0.01 -3.92"]}}, "notes_on_the_results": {"doubts": ["With the guest replaced by As again, the dislocation relaxed up to 0.13 eV below the clean cell in r²SCAN. In every method such a fall is taken off the binding of each state whose core has changed in that way, which for the main one is 0.13 eV in r²SCAN, 0.16 eV in HSE06 and 0.14 eV in the dielectric-dependent r²SCAN hybrid. A state that is only about halfway there is unsure by the whole fall, and a level includes any difference between its two charges' falls.", "Atoms over two bonds from the defect moved by up to 1.2 Å, so the core has shifted or been rebuilt, and the value holds for one defect in each 16 Å of line."]}, "run_times": ["r²SCAN relaxation of the host alone in the dipole's cell, with a search for lower electronic states, in our DFT code (616 atoms): 56 s on one H200.", "a search of a defect's sites and shapes, with the learned potential PET-MAD, 2 runs (576 to 616 atoms): 131 to 262 s each on 16 vCPUs (AMD EPYC).", "r²SCAN relaxation of the defect in the dipole's cell, with a search for lower electronic states, in our DFT code, 36 runs (616 atoms): 56 to 242 s each on one H100.", "relaxations with a learned potential, and not DFT, 7 runs (576 to 616 atoms): 4 to 17 s each on one shared H100.", "r²SCAN relaxation of the host after the guest has left, in the dipole's cell, with a search for lower electronic states, in our DFT code, 4 runs (616 atoms): 58 to 74 s each on one H100.", "HSE06 single point of the defect in the dipole's cell, with a search for lower electronic states, in our DFT code, 3 runs (616 atoms): 120 to 146 s each on one H100.", "HSE06 single point of the host alone in the dipole's cell, with a search for lower electronic states, in our DFT code (616 atoms): 108 s on one H200.", "HSE06 single point of the host after the guest has left, in the dipole's cell, with a search for lower electronic states, in our DFT code (616 atoms): 115 s on one H100.", "r²SCAN relaxation of carriers that the clean core traps, in the dipole's cell, with a search for lower electronic states, in our DFT code, 2 runs (616 atoms): 76 to 83 s each on one H200.", "HSE06 single point of carriers that the clean core traps, in the dipole's cell, with a search for lower electronic states, in our DFT code (616 atoms): 102 s on one H200.", "r²SCAN relaxation of carriers that the clean core traps, in the dipole's cell, with a search for lower electronic states, in our DFT code, 6 runs (616 atoms): 65 to 167 s each on one H100.", "HSE06 single point of carriers that the clean core traps, in the dipole's cell, with a search for lower electronic states, in our DFT code, 2 runs (616 atoms): 119 to 142 s each on one H100.", "dielectric-dependent r²SCAN hybrid single point of the defect in the dipole's cell, with a search for lower electronic states, in our DFT code (616 atoms): 154 s on one H100.", "dielectric-dependent r²SCAN hybrid single point of the host alone in the dipole's cell, with a search for lower electronic states, in our DFT code (616 atoms): 134 s on one H200.", "dielectric-dependent r²SCAN hybrid single point of the host after the guest has left, in the dipole's cell, with a search for lower electronic states, in our DFT code (616 atoms): 147 s on one H100.", "r²SCAN relaxation of the host alone in the perfect supercell, with a search for lower electronic states, in our DFT code (576 atoms): 41 s on one H100.", "r²SCAN relaxation of the defect in the perfect supercell, with a search for lower electronic states, in our DFT code, 3 runs (576 atoms): 49 to 56 s each on one H200.", "HSE06 single point of the defect in the perfect supercell, with a search for lower electronic states, in our DFT code (576 atoms): 93 s on one H200.", "HSE06 single point of the host alone in the perfect supercell, with a search for lower electronic states, in our DFT code (576 atoms): 87 s on one H200.", "dielectric-dependent r²SCAN hybrid single point of the defect in the perfect supercell, with a search for lower electronic states, in our DFT code (576 atoms): 117 s on one H200.", "dielectric-dependent r²SCAN hybrid single point of the host alone in the perfect supercell, with a search for lower electronic states, in our DFT code (576 atoms): 114 s on one H200."]}